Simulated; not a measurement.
{"formula": "La2O2(SO4)", "space_group": "C2/c", "property": "effective masses", "method": {"name": "r²SCAN without spin–orbit coupling or phonons, as the bare bands' conductivity masses, averaged over each edge's carriers at 300 K", "program": "The DFT code and BoltzTraP2 26.3.1"}, "notes": ["A carrier's mass is the harmonic mean over directions.", "The distance to the next band is the least at one k-point, among the states within 0.1 eV of the edge.", "Coordinates of k are in the reciprocal axes of the conventional cell.", "The remaining notes are on the crystal's structure and ground state.", "The gap in r²SCAN is typically 20 to 30% too narrow, by our tests."], "caution": "Some of these results are doubtful; see the notes after them.", "structure": {"cell": {"a": 14.41, "b": 4.289, "c": 8.387, "beta": 107.04}, "sites": [["La", "8f", 0.1673, 0.0058, 0.0836], ["S", "4e", 0, 0.442, 0.25], ["O", "8f", 0.001, 0.2387, 0.3942], ["O", "8f", 0.0888, 0.3658, 0.793], ["O", "8f", 0.2474, 0.4869, 0.6236]], "relaxed_in": "r²SCAN", "starting_structure": "a calculated one from the Materials Project"}, "values": {"electron_mass_mₑ": 2.0, "electron_masses_by_direction_mₑ": {"at 7° from c": 1.8, "at 7° from the normal to the bc plane": 1.9, "along b": 2.1}, "electron_density_of_states_mass_mₑ": 1.8, "effective_density_of_conduction_states_at_300_K_per_cm3": 6.1e+19, "conduction_bottom_at": "Γ", "distance_to_the_next_conduction_band_eV": 0.08, "hole_mass_mₑ": 3.2, "hole_masses_by_direction_mₑ": {"along b": 1.8, "along c": 2.8, "normal to the bc plane": 40}, "hole_density_of_states_mass_mₑ": 12, "effective_density_of_valence_states_at_300_K_per_cm3": 1e+21, "valence_top_at": "near k = (0.55, 0.3, −0.4)", "distance_to_the_next_valence_band_eV": 0.0}, "ground_state": {"method": "r²SCAN", "program": "dft", "energy_above_hull_meV_per_atom": 0, "magnetic_order": "none"}, "notes_on_the_results": {"on_the_method": {"known_error": "We have no test on bands as narrow as its holes', whose masses depend strongly on the functional, and whose real carriers often hop as small polarons, while in our tests the electrons' masses of 12 semiconductors were 8% off HSE06's."}}, "run_times": {"this_property": ["r²SCAN single point with band energies, 5 runs (18 atoms, 36 k-points): from 5 s (bands at 64 k-points) to 20 s (bands at 320 k-points) on 16 vCPUs (AMD EPYC), summing to 68 s.", "r²SCAN single point with band energies (18 atoms, 36 k-points, bands at 1 k-point): 7 s on 4 vCPUs (AMD EPYC).", "BoltzTraP2, band interpolation and Boltzmann transport (18 atoms, 13 bands, 578 irreducible k-points): 13 s on 4 vCPUs (Intel Xeon).", "Together these used 19 vCPU-minutes."]}}